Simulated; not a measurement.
{"formula": "Cs2Ag2TiSe4", "space_group": "C222", "property": "Bader charges", "method": {"name": "r²SCAN+rVV10, with Bader's analysis of the density", "program": "our DFT code", "known_error": "In our tests on over 100 crystals, our DFT code's and VASP's mean charges of an element differed by 0.01 e in the median, and by about 0.3 e at most, in perchlorates, where our DFT code's match a calculation with all the electrons."}, "notes": ["A Bader charge is not an oxidation state: in a salt it's usually smaller, and in an alloy it also counts how the atoms share the space.", "Our own script averages the atoms' charges, and gives any maximum of the density on a bond between two like atoms of a non-metal or metalloid to those atoms.", "The remaining notes are on the crystal's structure and ground state.", "r²SCAN+rVV10 puts Cu's and Ag's filled d levels too high, so such a compound's gap is typically 0.6 to 1.1 eV too narrow, and can close."], "values": {"mean_charges_e": {"Cs": 0.8, "Ag": 0.23, "Ti": 1.64, "Se": -0.92}, "mean_basin_volumes_Å3": {"Cs": 36.8, "Ag": 23.0, "Ti": 10.7, "Se": 35.0}}, "structure": {"cell": {"a": 6.208, "b": 14.115, "c": 6.177}, "sites": [["Cs", "4k", 0.25, 0.25, 0.2724], ["Ag", "2a", 0, 0, 0], ["Ag", "2c", 0.5, 0, 0.5], ["Ti", "2b", 0, 0.5, 0], ["Se", "8l", 0.2221, 0.3968, 0.7797]], "relaxed_in": "r²SCAN+rVV10", "starting_structure": "a calculated one, made by putting other elements into a structure from the Materials Project or the Crystallography Open Database and relaxing it with the learned potential PET-OMat"}, "ground_state": {"method": "r²SCAN+rVV10", "program": "our DFT code", "energy_above_hull_meV_per_atom": 0, "magnetic_order": "none"}, "run_times": {"this_property": ["Our DFT code, r²SCAN+rVV10 single point with Bader charges (9 atoms, 144 k-points): 32 s on 4 vCPUs (AMD EPYC)."]}}